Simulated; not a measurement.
{"series": "H, at the vacancy that O221 leaves in a stack of amorphous HfO₂ on amorphous Al₂O₃, and in stacks made from the same glass, by the share of Zr among Hf and Zr", "what_changes": "the share of Zr among Hf and Zr, and with it the glass's own bonds and built-in field, as it rearranged when its cations were replaced. So a change between members is partly an accident of this small cell, and needn't have the sign of the mean over a film", "about": "These values are gathered from the members' own records, and the series may have further members that aren't given here. A pair of members is compared in the methods that have both. The methods disagree on it if two put it in opposite orders, each by more than any stated margin, and it's otherwise too close to tell if one is within that margin. Signs are counted likewise. A percentage is null where the mean size is within the margin. Agreement between methods doesn't show that they're right.", "quantities": [{"quantity": "the binding energy against the free atoms or radicals, in eV, with the Fermi level at mid-gap in the material that each member names", "methods_and_checks": [{"for": ["0%: a vacancy of O, with amorphous HfO₂"], "about": "Plane-wave PAW DFT, with waves that fade out about a cutoff of 510 eV and end at 561, the one k-point (¼, ¼, ¼) and 0.01 eV of Gaussian smearing. The meta-GGA r²SCAN and the screened hybrid HSE06 each relaxed all the atoms, at a fixed lattice. The learned potential PET-MAD proposed the forms. Each defect is in its lowest held charge, and a group such as OH is whole unless a note says otherwise. A layer's band edges are calculated apart, in the same functional on a k-mesh, and lined up by the potential at its inner atoms. They are the bulk material's, and lack a thin layer's confinement, though a monolayer's are those of the lone sheet. A crystal's have r²SCAN's shift from spin–orbit coupling, which nothing else has, and a glass's lie in the tails of its bands. Against 10 measured activation energies of H₂'s reaction with dangling bonds and of the H's loss, with zero-point terms, HSE06 was 0.35 eV off on average (16% of their size). That missed our marks, but beat predicting no change between like cases. The others' mean misses were: HISS 0.36 eV (17%), r²SCAN 0.39 eV (18%). At the Si and Ge of a channel, its barriers counted from H₂ in the gas were on average 0.33 eV too low (21%), and its energies to free an H atom 0.48 eV too high (18%). Some of the measured barriers count from H₂ dissolved in the oxide, which could move that first error by 0.1 eV (6%) either way. Those are all in Si, SiGe, SiC or SiO₂, and no other material's, passivant's or step's energy was checked. r²SCAN's anharmonic X–H stretches were on average 2.6% from 12 measured ones, some of them on free surfaces. That failed our check, as it did no better between like cases than predicting no change. Against 10 measured levels of dangling bonds at Si and SiC under SiO₂, HSE06 was 0.58 eV off on average (28% of the gap). That failed our check, as it did no better between like cases than predicting no change. On Si its +1/0 levels were on average 0.31 eV too low (28%), and its 0/−1 levels 0.13 eV too high (12%). On SiC those of a C adatom over a second-layer C, which may not be the measured centre, were 2.01 eV too high (62%). Against 46 measured levels of main-group defects in bulk crystals, placed in the middle of such stacks' channels, HSE06 gave a value for 43, and was 0.13 eV off on average (7% of the gap). That missed our marks, but beat predicting no change between like cases. Against 24 measured levels of transition metals placed likewise, HSE06 was 0.18 eV off on average (13% of the gap). That passed our check. Against 9 measured levels in insulators, which are less surely assigned, HSE06 gave a value for 7, and was 0.54 eV off on average (8% of the insulator's calculated gap), mostly too low. That missed our marks, but beat predicting no change between like cases. Against 36 measured valence offsets at insulators, HSE06 was 0.73 eV off on average (36% of their size), mostly too low. That missed our marks, but beat predicting no change between like cases. HSE06's isotropic hyperfine couplings were a median of 22% from 9 measured ones. That missed our marks, but beat predicting no change between like cases. For amorphous HfO₂ on amorphous Al₂O₃, the HSE06 barrier for electrons from amorphous HfO₂ into amorphous Al₂O₃, as a mean over its interfaces, is 0.35 eV (126%) under the difference of their measured barriers on Si, and has the opposite sign, so which side's band edge is the higher is probably wrong here."}, {"for": ["100%: a vacancy of O, with amorphous ZrO₂"], "about": "Plane-wave PAW DFT, with waves that fade out about a cutoff of 510 eV and end at 561, the one k-point (¼, ¼, ¼) and 0.01 eV of Gaussian smearing. The meta-GGA r²SCAN and the screened hybrid HSE06 each relaxed all the atoms, at a fixed lattice. The learned potential PET-MAD proposed the forms. Each defect is in its lowest held charge, and a group such as OH is whole unless a note says otherwise. A layer's band edges are calculated apart, in the same functional on a k-mesh, and lined up by the potential at its inner atoms. They are the bulk material's, and lack a thin layer's confinement, though a monolayer's are those of the lone sheet. A crystal's have r²SCAN's shift from spin–orbit coupling, which nothing else has, and a glass's lie in the tails of its bands. Against 10 measured activation energies of H₂'s reaction with dangling bonds and of the H's loss, with zero-point terms, HSE06 was 0.35 eV off on average (16% of their size). That missed our marks, but beat predicting no change between like cases. The others' mean misses were: HISS 0.36 eV (17%), r²SCAN 0.39 eV (18%). At the Si and Ge of a channel, its barriers counted from H₂ in the gas were on average 0.33 eV too low (21%), and its energies to free an H atom 0.48 eV too high (18%). Some of the measured barriers count from H₂ dissolved in the oxide, which could move that first error by 0.1 eV (6%) either way. Those are all in Si, SiGe, SiC or SiO₂, and no other material's, passivant's or step's energy was checked. r²SCAN's anharmonic X–H stretches were on average 2.6% from 12 measured ones, some of them on free surfaces. That failed our check, as it did no better between like cases than predicting no change. Against 10 measured levels of dangling bonds at Si and SiC under SiO₂, HSE06 was 0.58 eV off on average (28% of the gap). That failed our check, as it did no better between like cases than predicting no change. On Si its +1/0 levels were on average 0.31 eV too low (28%), and its 0/−1 levels 0.13 eV too high (12%). On SiC those of a C adatom over a second-layer C, which may not be the measured centre, were 2.01 eV too high (62%). Against 46 measured levels of main-group defects in bulk crystals, placed in the middle of such stacks' channels, HSE06 gave a value for 43, and was 0.13 eV off on average (7% of the gap). That missed our marks, but beat predicting no change between like cases. Against 24 measured levels of transition metals placed likewise, HSE06 was 0.18 eV off on average (13% of the gap). That passed our check. Against 9 measured levels in insulators, which are less surely assigned, HSE06 gave a value for 7, and was 0.54 eV off on average (8% of the insulator's calculated gap), mostly too low. That missed our marks, but beat predicting no change between like cases. Against 36 measured valence offsets at insulators, HSE06 was 0.73 eV off on average (36% of their size), mostly too low. That missed our marks, but beat predicting no change between like cases. HSE06's isotropic hyperfine couplings were a median of 22% from 9 measured ones. That missed our marks, but beat predicting no change between like cases."}], "members": [{"member": "0%: a vacancy of O, with amorphous HfO₂", "note": "At mid-gap HSE06 has the charge +2 when bare, and +3 with the passivant. In HSE06's charge +4 the passivant has left the vacancy's neighbours, and bonds only to O82. The vacancy has itself moved or spread, so that charge's energies and levels include a rearrangement, which the bare defect's may lack. In HSE06's charge +3 the passivant has left the vacancy's neighbours, and bonds only to O243. The vacancy has itself moved or spread, so that charge's energies and levels include a rearrangement, which the bare defect's may lack. In HSE06's charge +2 the passivant has left the vacancy's neighbours, and bonds only to O82. The vacancy has itself moved or spread, so that charge's energies and levels include a rearrangement, which the bare defect's may lack. Bare: In HSE06's charge +2 every held start rebonded, so that the defect left the site at which it was made, or spread into the glass. A level to a charge that stayed includes that rearrangement, which needn't be undone when the carrier returns. Bare: In r²SCAN charge +1 lies 1.34 eV lower, by its relaxation alone, once the defect has moved to a site nearby, which isn't counted here. With the passivant: In HSE06's charge +4 and +3 every held start rebonded, so that the defect left the site at which it was made, or spread into the glass. A level to a charge that stayed includes that rearrangement, which needn't be undone when the carrier returns. With the passivant: In r²SCAN charge +2 lies 0.17 eV lower, by its relaxation alone, once the defect has moved to a site nearby, which isn't counted here. With the passivant: In HSE06 these atoms have left their sites in the clean stack, by up to 1.7 Å: in charge +2, O50. The energies and levels of such a charge include that rearrangement. With the passivant: In charge +3 the atoms ended in different forms in HSE06 and r²SCAN, so part of their difference is one of structure. With the passivant: In HSE06's charge +2 the stack has rebonded well beyond the defect, and an atom over 5 Å away has moved by over 1 Å. Its energy and levels include that rearrangement. ", "HSE06": 2.34, "HISS": 2.55, "r²SCAN": 2.14}, {"member": "100%: a vacancy of O, with amorphous ZrO₂", "note": "At mid-gap HSE06 has the charge +2 when bare, and +3 with the passivant. In HSE06's charge +3 the passivant has left the vacancy's neighbours, and bonds only to O117. The vacancy has itself moved or spread, so that charge's energies and levels include a rearrangement, which the bare defect's may lack. In HSE06's charge +2 the passivant has left the vacancy's neighbours, and bonds only to O82. The vacancy has itself moved or spread, so that charge's energies and levels include a rearrangement, which the bare defect's may lack. In HSE06's charge +1 the passivated vacancy has moved or spread, by the test that the bare one has. Such a charge's energies and levels include that rearrangement. Bare: In HSE06's charge +2 and +1 every held start rebonded, so that the defect left the site at which it was made, or spread into the glass. A level to a charge that stayed includes that rearrangement, which needn't be undone when the carrier returns. Bare: In r²SCAN charge 0 lies 0.98 eV lower, by its relaxation alone, once the defect has moved to a site nearby, which isn't counted here. Bare: In charge −2 the atoms ended in different forms in HSE06 and r²SCAN, so part of their difference is one of structure. With the passivant: In r²SCAN charge +2 lies 0.47 eV lower, by its relaxation alone, once the defect has moved to a site nearby, which isn't counted here. With the passivant: In HSE06 these atoms have left their sites in the clean stack, by up to 2.9 Å: in charge +3 and +2, O50; in charge +1, H251 and O50. The energies and levels of such a charge include that rearrangement. With the passivant: In HSE06's charge +1 the stack has rebonded well beyond the defect, and an atom over 5 Å away has moved by over 1 Å. Its energy and levels include that rearrangement.", "HSE06": 2.57, "HISS": 2.79, "r²SCAN": 2.5}], "agreement": {"margin": 0.05, "all methods": {"on_each_member's_sign": {"agree": 2, "disagree": 0}, "on_each_pair's_order": {"agree": 1, "disagree": 0}}, "HISS against HSE06": {"on_each_member's_sign": {"agree": 2, "disagree": 0}, "on_each_pair's_order": {"agree": 1, "disagree": 0}, "mean_difference": 0.215, "mean_absolute_difference_as_percent_of_the_mean_size": 8.8, "mean_absolute_difference_in_changes_between_members_as_percent_of_their_mean_size": 4.3}, "r²SCAN against HSE06": {"on_each_member's_sign": {"agree": 2, "disagree": 0}, "on_each_pair's_order": {"agree": 1, "disagree": 0}, "mean_difference": -0.135, "mean_absolute_difference_as_percent_of_the_mean_size": 5.5, "mean_absolute_difference_in_changes_between_members_as_percent_of_their_mean_size": 56.5}}}, {"quantity": "the energy that passivation takes up, in eV, with atoms exchanged with their elements and the Fermi level at mid-gap in the material that each member names", "methods_and_checks": [{"for": ["0%: a vacancy of O, with amorphous HfO₂"], "about": "Plane-wave PAW DFT, with waves that fade out about a cutoff of 510 eV and end at 561, the one k-point (¼, ¼, ¼) and 0.01 eV of Gaussian smearing. The meta-GGA r²SCAN and the screened hybrid HSE06 each relaxed all the atoms, at a fixed lattice. The learned potential PET-MAD proposed the forms. Each defect is in its lowest held charge, and a group such as OH is whole unless a note says otherwise. A layer's band edges are calculated apart, in the same functional on a k-mesh, and lined up by the potential at its inner atoms. They are the bulk material's, and lack a thin layer's confinement, though a monolayer's are those of the lone sheet. A crystal's have r²SCAN's shift from spin–orbit coupling, which nothing else has, and a glass's lie in the tails of its bands. Against 10 measured activation energies of H₂'s reaction with dangling bonds and of the H's loss, with zero-point terms, HSE06 was 0.35 eV off on average (16% of their size). That missed our marks, but beat predicting no change between like cases. The others' mean misses were: HISS 0.36 eV (17%), r²SCAN 0.39 eV (18%). At the Si and Ge of a channel, its barriers counted from H₂ in the gas were on average 0.33 eV too low (21%), and its energies to free an H atom 0.48 eV too high (18%). Some of the measured barriers count from H₂ dissolved in the oxide, which could move that first error by 0.1 eV (6%) either way. Those are all in Si, SiGe, SiC or SiO₂, and no other material's, passivant's or step's energy was checked. r²SCAN's anharmonic X–H stretches were on average 2.6% from 12 measured ones, some of them on free surfaces. That failed our check, as it did no better between like cases than predicting no change. Against 10 measured levels of dangling bonds at Si and SiC under SiO₂, HSE06 was 0.58 eV off on average (28% of the gap). That failed our check, as it did no better between like cases than predicting no change. On Si its +1/0 levels were on average 0.31 eV too low (28%), and its 0/−1 levels 0.13 eV too high (12%). On SiC those of a C adatom over a second-layer C, which may not be the measured centre, were 2.01 eV too high (62%). Against 46 measured levels of main-group defects in bulk crystals, placed in the middle of such stacks' channels, HSE06 gave a value for 43, and was 0.13 eV off on average (7% of the gap). That missed our marks, but beat predicting no change between like cases. Against 24 measured levels of transition metals placed likewise, HSE06 was 0.18 eV off on average (13% of the gap). That passed our check. Against 9 measured levels in insulators, which are less surely assigned, HSE06 gave a value for 7, and was 0.54 eV off on average (8% of the insulator's calculated gap), mostly too low. That missed our marks, but beat predicting no change between like cases. Against 36 measured valence offsets at insulators, HSE06 was 0.73 eV off on average (36% of their size), mostly too low. That missed our marks, but beat predicting no change between like cases. HSE06's isotropic hyperfine couplings were a median of 22% from 9 measured ones. That missed our marks, but beat predicting no change between like cases. For amorphous HfO₂ on amorphous Al₂O₃, the HSE06 barrier for electrons from amorphous HfO₂ into amorphous Al₂O₃, as a mean over its interfaces, is 0.35 eV (126%) under the difference of their measured barriers on Si, and has the opposite sign, so which side's band edge is the higher is probably wrong here."}, {"for": ["100%: a vacancy of O, with amorphous ZrO₂"], "about": "Plane-wave PAW DFT, with waves that fade out about a cutoff of 510 eV and end at 561, the one k-point (¼, ¼, ¼) and 0.01 eV of Gaussian smearing. The meta-GGA r²SCAN and the screened hybrid HSE06 each relaxed all the atoms, at a fixed lattice. The learned potential PET-MAD proposed the forms. Each defect is in its lowest held charge, and a group such as OH is whole unless a note says otherwise. A layer's band edges are calculated apart, in the same functional on a k-mesh, and lined up by the potential at its inner atoms. They are the bulk material's, and lack a thin layer's confinement, though a monolayer's are those of the lone sheet. A crystal's have r²SCAN's shift from spin–orbit coupling, which nothing else has, and a glass's lie in the tails of its bands. Against 10 measured activation energies of H₂'s reaction with dangling bonds and of the H's loss, with zero-point terms, HSE06 was 0.35 eV off on average (16% of their size). That missed our marks, but beat predicting no change between like cases. The others' mean misses were: HISS 0.36 eV (17%), r²SCAN 0.39 eV (18%). At the Si and Ge of a channel, its barriers counted from H₂ in the gas were on average 0.33 eV too low (21%), and its energies to free an H atom 0.48 eV too high (18%). Some of the measured barriers count from H₂ dissolved in the oxide, which could move that first error by 0.1 eV (6%) either way. Those are all in Si, SiGe, SiC or SiO₂, and no other material's, passivant's or step's energy was checked. r²SCAN's anharmonic X–H stretches were on average 2.6% from 12 measured ones, some of them on free surfaces. That failed our check, as it did no better between like cases than predicting no change. Against 10 measured levels of dangling bonds at Si and SiC under SiO₂, HSE06 was 0.58 eV off on average (28% of the gap). That failed our check, as it did no better between like cases than predicting no change. On Si its +1/0 levels were on average 0.31 eV too low (28%), and its 0/−1 levels 0.13 eV too high (12%). On SiC those of a C adatom over a second-layer C, which may not be the measured centre, were 2.01 eV too high (62%). Against 46 measured levels of main-group defects in bulk crystals, placed in the middle of such stacks' channels, HSE06 gave a value for 43, and was 0.13 eV off on average (7% of the gap). That missed our marks, but beat predicting no change between like cases. Against 24 measured levels of transition metals placed likewise, HSE06 was 0.18 eV off on average (13% of the gap). That passed our check. Against 9 measured levels in insulators, which are less surely assigned, HSE06 gave a value for 7, and was 0.54 eV off on average (8% of the insulator's calculated gap), mostly too low. That missed our marks, but beat predicting no change between like cases. Against 36 measured valence offsets at insulators, HSE06 was 0.73 eV off on average (36% of their size), mostly too low. That missed our marks, but beat predicting no change between like cases. HSE06's isotropic hyperfine couplings were a median of 22% from 9 measured ones. That missed our marks, but beat predicting no change between like cases."}], "members": [{"member": "0%: a vacancy of O, with amorphous HfO₂", "note": "At mid-gap HSE06 has the charge +2 when bare, and +3 with the passivant. In HSE06's charge +4 the passivant has left the vacancy's neighbours, and bonds only to O82. The vacancy has itself moved or spread, so that charge's energies and levels include a rearrangement, which the bare defect's may lack. In HSE06's charge +3 the passivant has left the vacancy's neighbours, and bonds only to O243. The vacancy has itself moved or spread, so that charge's energies and levels include a rearrangement, which the bare defect's may lack. In HSE06's charge +2 the passivant has left the vacancy's neighbours, and bonds only to O82. The vacancy has itself moved or spread, so that charge's energies and levels include a rearrangement, which the bare defect's may lack. Bare: In HSE06's charge +2 every held start rebonded, so that the defect left the site at which it was made, or spread into the glass. A level to a charge that stayed includes that rearrangement, which needn't be undone when the carrier returns. Bare: In r²SCAN charge +1 lies 1.34 eV lower, by its relaxation alone, once the defect has moved to a site nearby, which isn't counted here. With the passivant: In HSE06's charge +4 and +3 every held start rebonded, so that the defect left the site at which it was made, or spread into the glass. A level to a charge that stayed includes that rearrangement, which needn't be undone when the carrier returns. With the passivant: In r²SCAN charge +2 lies 0.17 eV lower, by its relaxation alone, once the defect has moved to a site nearby, which isn't counted here. With the passivant: In HSE06 these atoms have left their sites in the clean stack, by up to 1.7 Å: in charge +2, O50. The energies and levels of such a charge include that rearrangement. With the passivant: In charge +3 the atoms ended in different forms in HSE06 and r²SCAN, so part of their difference is one of structure. With the passivant: In HSE06's charge +2 the stack has rebonded well beyond the defect, and an atom over 5 Å away has moved by over 1 Å. Its energy and levels include that rearrangement. ", "HSE06": -0.07, "HISS": -0.29, "r²SCAN": 0.19}, {"member": "100%: a vacancy of O, with amorphous ZrO₂", "note": "At mid-gap HSE06 has the charge +2 when bare, and +3 with the passivant. In HSE06's charge +3 the passivant has left the vacancy's neighbours, and bonds only to O117. The vacancy has itself moved or spread, so that charge's energies and levels include a rearrangement, which the bare defect's may lack. In HSE06's charge +2 the passivant has left the vacancy's neighbours, and bonds only to O82. The vacancy has itself moved or spread, so that charge's energies and levels include a rearrangement, which the bare defect's may lack. In HSE06's charge +1 the passivated vacancy has moved or spread, by the test that the bare one has. Such a charge's energies and levels include that rearrangement. Bare: In HSE06's charge +2 and +1 every held start rebonded, so that the defect left the site at which it was made, or spread into the glass. A level to a charge that stayed includes that rearrangement, which needn't be undone when the carrier returns. Bare: In r²SCAN charge 0 lies 0.98 eV lower, by its relaxation alone, once the defect has moved to a site nearby, which isn't counted here. Bare: In charge −2 the atoms ended in different forms in HSE06 and r²SCAN, so part of their difference is one of structure. With the passivant: In r²SCAN charge +2 lies 0.47 eV lower, by its relaxation alone, once the defect has moved to a site nearby, which isn't counted here. With the passivant: In HSE06 these atoms have left their sites in the clean stack, by up to 2.9 Å: in charge +3 and +2, O50; in charge +1, H251 and O50. The energies and levels of such a charge include that rearrangement. With the passivant: In HSE06's charge +1 the stack has rebonded well beyond the defect, and an atom over 5 Å away has moved by over 1 Å. Its energy and levels include that rearrangement.", "HSE06": -0.31, "HISS": -0.53, "r²SCAN": -0.17}], "agreement": {"margin": 0.05, "all methods": {"on_each_member's_sign": {"agree": 1, "disagree": 1}, "on_each_pair's_order": {"agree": 1, "disagree": 0}}, "HISS against HSE06": {"on_each_member's_sign": {"agree": 2, "disagree": 0}, "on_each_pair's_order": {"agree": 1, "disagree": 0}, "mean_difference": -0.22, "mean_absolute_difference_as_percent_of_the_mean_size": 115.8, "mean_absolute_difference_in_changes_between_members_as_percent_of_their_mean_size": 0.0}, "r²SCAN against HSE06": {"on_each_member's_sign": {"agree": 1, "disagree": 1}, "on_each_pair's_order": {"agree": 1, "disagree": 0}, "mean_difference": 0.2, "mean_absolute_difference_as_percent_of_the_mean_size": 105.3, "mean_absolute_difference_in_changes_between_members_as_percent_of_their_mean_size": 50.0}}}, {"quantity": "the level +3/+2 with the passivant, in eV over the valence edge of the material that each member names", "methods_and_checks": [{"for": ["0%: a vacancy of O, with amorphous HfO₂"], "about": "Plane-wave PAW DFT, with waves that fade out about a cutoff of 510 eV and end at 561, the one k-point (¼, ¼, ¼) and 0.01 eV of Gaussian smearing. The meta-GGA r²SCAN and the screened hybrid HSE06 each relaxed all the atoms, at a fixed lattice. The learned potential PET-MAD proposed the forms. Each defect is in its lowest held charge, and a group such as OH is whole unless a note says otherwise. A layer's band edges are calculated apart, in the same functional on a k-mesh, and lined up by the potential at its inner atoms. They are the bulk material's, and lack a thin layer's confinement, though a monolayer's are those of the lone sheet. A crystal's have r²SCAN's shift from spin–orbit coupling, which nothing else has, and a glass's lie in the tails of its bands. Against 10 measured activation energies of H₂'s reaction with dangling bonds and of the H's loss, with zero-point terms, HSE06 was 0.35 eV off on average (16% of their size). That missed our marks, but beat predicting no change between like cases. The others' mean misses were: HISS 0.36 eV (17%), r²SCAN 0.39 eV (18%). At the Si and Ge of a channel, its barriers counted from H₂ in the gas were on average 0.33 eV too low (21%), and its energies to free an H atom 0.48 eV too high (18%). Some of the measured barriers count from H₂ dissolved in the oxide, which could move that first error by 0.1 eV (6%) either way. Those are all in Si, SiGe, SiC or SiO₂, and no other material's, passivant's or step's energy was checked. r²SCAN's anharmonic X–H stretches were on average 2.6% from 12 measured ones, some of them on free surfaces. That failed our check, as it did no better between like cases than predicting no change. Against 10 measured levels of dangling bonds at Si and SiC under SiO₂, HSE06 was 0.58 eV off on average (28% of the gap). That failed our check, as it did no better between like cases than predicting no change. On Si its +1/0 levels were on average 0.31 eV too low (28%), and its 0/−1 levels 0.13 eV too high (12%). On SiC those of a C adatom over a second-layer C, which may not be the measured centre, were 2.01 eV too high (62%). Against 46 measured levels of main-group defects in bulk crystals, placed in the middle of such stacks' channels, HSE06 gave a value for 43, and was 0.13 eV off on average (7% of the gap). That missed our marks, but beat predicting no change between like cases. Against 24 measured levels of transition metals placed likewise, HSE06 was 0.18 eV off on average (13% of the gap). That passed our check. Against 9 measured levels in insulators, which are less surely assigned, HSE06 gave a value for 7, and was 0.54 eV off on average (8% of the insulator's calculated gap), mostly too low. That missed our marks, but beat predicting no change between like cases. Against 36 measured valence offsets at insulators, HSE06 was 0.73 eV off on average (36% of their size), mostly too low. That missed our marks, but beat predicting no change between like cases. HSE06's isotropic hyperfine couplings were a median of 22% from 9 measured ones. That missed our marks, but beat predicting no change between like cases. For amorphous HfO₂ on amorphous Al₂O₃, the HSE06 barrier for electrons from amorphous HfO₂ into amorphous Al₂O₃, as a mean over its interfaces, is 0.35 eV (126%) under the difference of their measured barriers on Si, and has the opposite sign, so which side's band edge is the higher is probably wrong here."}, {"for": ["100%: a vacancy of O, with amorphous ZrO₂"], "about": "Plane-wave PAW DFT, with waves that fade out about a cutoff of 510 eV and end at 561, the one k-point (¼, ¼, ¼) and 0.01 eV of Gaussian smearing. The meta-GGA r²SCAN and the screened hybrid HSE06 each relaxed all the atoms, at a fixed lattice. The learned potential PET-MAD proposed the forms. Each defect is in its lowest held charge, and a group such as OH is whole unless a note says otherwise. A layer's band edges are calculated apart, in the same functional on a k-mesh, and lined up by the potential at its inner atoms. They are the bulk material's, and lack a thin layer's confinement, though a monolayer's are those of the lone sheet. A crystal's have r²SCAN's shift from spin–orbit coupling, which nothing else has, and a glass's lie in the tails of its bands. Against 10 measured activation energies of H₂'s reaction with dangling bonds and of the H's loss, with zero-point terms, HSE06 was 0.35 eV off on average (16% of their size). That missed our marks, but beat predicting no change between like cases. The others' mean misses were: HISS 0.36 eV (17%), r²SCAN 0.39 eV (18%). At the Si and Ge of a channel, its barriers counted from H₂ in the gas were on average 0.33 eV too low (21%), and its energies to free an H atom 0.48 eV too high (18%). Some of the measured barriers count from H₂ dissolved in the oxide, which could move that first error by 0.1 eV (6%) either way. Those are all in Si, SiGe, SiC or SiO₂, and no other material's, passivant's or step's energy was checked. r²SCAN's anharmonic X–H stretches were on average 2.6% from 12 measured ones, some of them on free surfaces. That failed our check, as it did no better between like cases than predicting no change. Against 10 measured levels of dangling bonds at Si and SiC under SiO₂, HSE06 was 0.58 eV off on average (28% of the gap). That failed our check, as it did no better between like cases than predicting no change. On Si its +1/0 levels were on average 0.31 eV too low (28%), and its 0/−1 levels 0.13 eV too high (12%). On SiC those of a C adatom over a second-layer C, which may not be the measured centre, were 2.01 eV too high (62%). Against 46 measured levels of main-group defects in bulk crystals, placed in the middle of such stacks' channels, HSE06 gave a value for 43, and was 0.13 eV off on average (7% of the gap). That missed our marks, but beat predicting no change between like cases. Against 24 measured levels of transition metals placed likewise, HSE06 was 0.18 eV off on average (13% of the gap). That passed our check. Against 9 measured levels in insulators, which are less surely assigned, HSE06 gave a value for 7, and was 0.54 eV off on average (8% of the insulator's calculated gap), mostly too low. That missed our marks, but beat predicting no change between like cases. Against 36 measured valence offsets at insulators, HSE06 was 0.73 eV off on average (36% of their size), mostly too low. That missed our marks, but beat predicting no change between like cases. HSE06's isotropic hyperfine couplings were a median of 22% from 9 measured ones. That missed our marks, but beat predicting no change between like cases."}], "members": [{"member": "0%: a vacancy of O, with amorphous HfO₂", "note": "In HSE06 these two charges are never the lowest together. In HSE06's charge +4 the passivant has left the vacancy's neighbours, and bonds only to O82. The vacancy has itself moved or spread, so that charge's energies and levels include a rearrangement, which the bare defect's may lack. In HSE06's charge +3 the passivant has left the vacancy's neighbours, and bonds only to O243. The vacancy has itself moved or spread, so that charge's energies and levels include a rearrangement, which the bare defect's may lack. In HSE06's charge +2 the passivant has left the vacancy's neighbours, and bonds only to O82. The vacancy has itself moved or spread, so that charge's energies and levels include a rearrangement, which the bare defect's may lack. Bare: In HSE06's charge +2 every held start rebonded, so that the defect left the site at which it was made, or spread into the glass. A level to a charge that stayed includes that rearrangement, which needn't be undone when the carrier returns. Bare: In r²SCAN charge +1 lies 1.34 eV lower, by its relaxation alone, once the defect has moved to a site nearby, which isn't counted here. With the passivant: In HSE06's charge +4 and +3 every held start rebonded, so that the defect left the site at which it was made, or spread into the glass. A level to a charge that stayed includes that rearrangement, which needn't be undone when the carrier returns. With the passivant: In r²SCAN charge +2 lies 0.17 eV lower, by its relaxation alone, once the defect has moved to a site nearby, which isn't counted here. With the passivant: In HSE06 these atoms have left their sites in the clean stack, by up to 1.7 Å: in charge +2, O50. The energies and levels of such a charge include that rearrangement. With the passivant: In charge +3 the atoms ended in different forms in HSE06 and r²SCAN, so part of their difference is one of structure. With the passivant: In HSE06's charge +2 the stack has rebonded well beyond the defect, and an atom over 5 Å away has moved by over 1 Å. Its energy and levels include that rearrangement. ", "HSE06": 5.22, "HISS": 5.95, "TASK": 4.94, "r²SCAN": 4.41}, {"member": "100%: a vacancy of O, with amorphous ZrO₂", "note": "In HSE06 these two charges are never the lowest together. In HSE06's charge +3 the passivant has left the vacancy's neighbours, and bonds only to O117. The vacancy has itself moved or spread, so that charge's energies and levels include a rearrangement, which the bare defect's may lack. In HSE06's charge +2 the passivant has left the vacancy's neighbours, and bonds only to O82. The vacancy has itself moved or spread, so that charge's energies and levels include a rearrangement, which the bare defect's may lack. In HSE06's charge +1 the passivated vacancy has moved or spread, by the test that the bare one has. Such a charge's energies and levels include that rearrangement. Bare: In HSE06's charge +2 and +1 every held start rebonded, so that the defect left the site at which it was made, or spread into the glass. A level to a charge that stayed includes that rearrangement, which needn't be undone when the carrier returns. Bare: In r²SCAN charge 0 lies 0.98 eV lower, by its relaxation alone, once the defect has moved to a site nearby, which isn't counted here. Bare: In charge −2 the atoms ended in different forms in HSE06 and r²SCAN, so part of their difference is one of structure. With the passivant: In r²SCAN charge +2 lies 0.47 eV lower, by its relaxation alone, once the defect has moved to a site nearby, which isn't counted here. With the passivant: In HSE06 these atoms have left their sites in the clean stack, by up to 2.9 Å: in charge +3 and +2, O50; in charge +1, H251 and O50. The energies and levels of such a charge include that rearrangement. With the passivant: In HSE06's charge +1 the stack has rebonded well beyond the defect, and an atom over 5 Å away has moved by over 1 Å. Its energy and levels include that rearrangement.", "HSE06": 4.74, "HISS": 5.5, "TASK": 4.18, "r²SCAN": 3.9}], "agreement": {"margin": 0.05, "HISS against HSE06": {"on_each_member's_sign": {"agree": 2, "disagree": 0}, "on_each_pair's_order": {"agree": 1, "disagree": 0}, "mean_difference": 0.745, "mean_absolute_difference_as_percent_of_the_mean_size": 15.0, "mean_absolute_difference_in_changes_between_members_as_percent_of_their_mean_size": 6.2}, "TASK against HSE06": {"on_each_member's_sign": {"agree": 2, "disagree": 0}, "on_each_pair's_order": {"agree": 1, "disagree": 0}, "mean_difference": -0.42, "mean_absolute_difference_as_percent_of_the_mean_size": 8.4, "mean_absolute_difference_in_changes_between_members_as_percent_of_their_mean_size": 58.3}, "r²SCAN against HSE06": {"on_each_member's_sign": {"agree": 2, "disagree": 0}, "on_each_pair's_order": {"agree": 1, "disagree": 0}, "mean_difference": -0.825, "mean_absolute_difference_as_percent_of_the_mean_size": 16.6, "mean_absolute_difference_in_changes_between_members_as_percent_of_their_mean_size": 6.3}}}, {"quantity": "the level +3/+1 with the passivant, in eV over the valence edge of the material that each member names", "methods_and_checks": [{"for": ["0%: a vacancy of O, with amorphous HfO₂"], "about": "Plane-wave PAW DFT, with waves that fade out about a cutoff of 510 eV and end at 561, the one k-point (¼, ¼, ¼) and 0.01 eV of Gaussian smearing. The meta-GGA r²SCAN and the screened hybrid HSE06 each relaxed all the atoms, at a fixed lattice. The learned potential PET-MAD proposed the forms. Each defect is in its lowest held charge, and a group such as OH is whole unless a note says otherwise. A layer's band edges are calculated apart, in the same functional on a k-mesh, and lined up by the potential at its inner atoms. They are the bulk material's, and lack a thin layer's confinement, though a monolayer's are those of the lone sheet. A crystal's have r²SCAN's shift from spin–orbit coupling, which nothing else has, and a glass's lie in the tails of its bands. Against 10 measured activation energies of H₂'s reaction with dangling bonds and of the H's loss, with zero-point terms, HSE06 was 0.35 eV off on average (16% of their size). That missed our marks, but beat predicting no change between like cases. The others' mean misses were: HISS 0.36 eV (17%), r²SCAN 0.39 eV (18%). At the Si and Ge of a channel, its barriers counted from H₂ in the gas were on average 0.33 eV too low (21%), and its energies to free an H atom 0.48 eV too high (18%). Some of the measured barriers count from H₂ dissolved in the oxide, which could move that first error by 0.1 eV (6%) either way. Those are all in Si, SiGe, SiC or SiO₂, and no other material's, passivant's or step's energy was checked. r²SCAN's anharmonic X–H stretches were on average 2.6% from 12 measured ones, some of them on free surfaces. That failed our check, as it did no better between like cases than predicting no change. Against 10 measured levels of dangling bonds at Si and SiC under SiO₂, HSE06 was 0.58 eV off on average (28% of the gap). That failed our check, as it did no better between like cases than predicting no change. On Si its +1/0 levels were on average 0.31 eV too low (28%), and its 0/−1 levels 0.13 eV too high (12%). On SiC those of a C adatom over a second-layer C, which may not be the measured centre, were 2.01 eV too high (62%). Against 46 measured levels of main-group defects in bulk crystals, placed in the middle of such stacks' channels, HSE06 gave a value for 43, and was 0.13 eV off on average (7% of the gap). That missed our marks, but beat predicting no change between like cases. Against 24 measured levels of transition metals placed likewise, HSE06 was 0.18 eV off on average (13% of the gap). That passed our check. Against 9 measured levels in insulators, which are less surely assigned, HSE06 gave a value for 7, and was 0.54 eV off on average (8% of the insulator's calculated gap), mostly too low. That missed our marks, but beat predicting no change between like cases. Against 36 measured valence offsets at insulators, HSE06 was 0.73 eV off on average (36% of their size), mostly too low. That missed our marks, but beat predicting no change between like cases. HSE06's isotropic hyperfine couplings were a median of 22% from 9 measured ones. That missed our marks, but beat predicting no change between like cases. For amorphous HfO₂ on amorphous Al₂O₃, the HSE06 barrier for electrons from amorphous HfO₂ into amorphous Al₂O₃, as a mean over its interfaces, is 0.35 eV (126%) under the difference of their measured barriers on Si, and has the opposite sign, so which side's band edge is the higher is probably wrong here."}, {"for": ["100%: a vacancy of O, with amorphous ZrO₂"], "about": "Plane-wave PAW DFT, with waves that fade out about a cutoff of 510 eV and end at 561, the one k-point (¼, ¼, ¼) and 0.01 eV of Gaussian smearing. The meta-GGA r²SCAN and the screened hybrid HSE06 each relaxed all the atoms, at a fixed lattice. The learned potential PET-MAD proposed the forms. Each defect is in its lowest held charge, and a group such as OH is whole unless a note says otherwise. A layer's band edges are calculated apart, in the same functional on a k-mesh, and lined up by the potential at its inner atoms. They are the bulk material's, and lack a thin layer's confinement, though a monolayer's are those of the lone sheet. A crystal's have r²SCAN's shift from spin–orbit coupling, which nothing else has, and a glass's lie in the tails of its bands. Against 10 measured activation energies of H₂'s reaction with dangling bonds and of the H's loss, with zero-point terms, HSE06 was 0.35 eV off on average (16% of their size). That missed our marks, but beat predicting no change between like cases. The others' mean misses were: HISS 0.36 eV (17%), r²SCAN 0.39 eV (18%). At the Si and Ge of a channel, its barriers counted from H₂ in the gas were on average 0.33 eV too low (21%), and its energies to free an H atom 0.48 eV too high (18%). Some of the measured barriers count from H₂ dissolved in the oxide, which could move that first error by 0.1 eV (6%) either way. Those are all in Si, SiGe, SiC or SiO₂, and no other material's, passivant's or step's energy was checked. r²SCAN's anharmonic X–H stretches were on average 2.6% from 12 measured ones, some of them on free surfaces. That failed our check, as it did no better between like cases than predicting no change. Against 10 measured levels of dangling bonds at Si and SiC under SiO₂, HSE06 was 0.58 eV off on average (28% of the gap). That failed our check, as it did no better between like cases than predicting no change. On Si its +1/0 levels were on average 0.31 eV too low (28%), and its 0/−1 levels 0.13 eV too high (12%). On SiC those of a C adatom over a second-layer C, which may not be the measured centre, were 2.01 eV too high (62%). Against 46 measured levels of main-group defects in bulk crystals, placed in the middle of such stacks' channels, HSE06 gave a value for 43, and was 0.13 eV off on average (7% of the gap). That missed our marks, but beat predicting no change between like cases. Against 24 measured levels of transition metals placed likewise, HSE06 was 0.18 eV off on average (13% of the gap). That passed our check. Against 9 measured levels in insulators, which are less surely assigned, HSE06 gave a value for 7, and was 0.54 eV off on average (8% of the insulator's calculated gap), mostly too low. That missed our marks, but beat predicting no change between like cases. Against 36 measured valence offsets at insulators, HSE06 was 0.73 eV off on average (36% of their size), mostly too low. That missed our marks, but beat predicting no change between like cases. HSE06's isotropic hyperfine couplings were a median of 22% from 9 measured ones. That missed our marks, but beat predicting no change between like cases."}], "members": [{"member": "0%: a vacancy of O, with amorphous HfO₂", "note": "In HSE06's charge +4 the passivant has left the vacancy's neighbours, and bonds only to O82. The vacancy has itself moved or spread, so that charge's energies and levels include a rearrangement, which the bare defect's may lack. In HSE06's charge +3 the passivant has left the vacancy's neighbours, and bonds only to O243. The vacancy has itself moved or spread, so that charge's energies and levels include a rearrangement, which the bare defect's may lack. In HSE06's charge +2 the passivant has left the vacancy's neighbours, and bonds only to O82. The vacancy has itself moved or spread, so that charge's energies and levels include a rearrangement, which the bare defect's may lack. Bare: In HSE06's charge +2 every held start rebonded, so that the defect left the site at which it was made, or spread into the glass. A level to a charge that stayed includes that rearrangement, which needn't be undone when the carrier returns. Bare: In r²SCAN charge +1 lies 1.34 eV lower, by its relaxation alone, once the defect has moved to a site nearby, which isn't counted here. With the passivant: In HSE06's charge +4 and +3 every held start rebonded, so that the defect left the site at which it was made, or spread into the glass. A level to a charge that stayed includes that rearrangement, which needn't be undone when the carrier returns. With the passivant: In r²SCAN charge +2 lies 0.17 eV lower, by its relaxation alone, once the defect has moved to a site nearby, which isn't counted here. With the passivant: In HSE06 these atoms have left their sites in the clean stack, by up to 1.7 Å: in charge +2, O50. The energies and levels of such a charge include that rearrangement. With the passivant: In charge +3 the atoms ended in different forms in HSE06 and r²SCAN, so part of their difference is one of structure. With the passivant: In HSE06's charge +2 the stack has rebonded well beyond the defect, and an atom over 5 Å away has moved by over 1 Å. Its energy and levels include that rearrangement. ", "HSE06": 3.6, "HISS": 4.19, "TASK": 3.06, "r²SCAN": 2.77}, {"member": "100%: a vacancy of O, with amorphous ZrO₂", "note": "In HSE06's charge +3 the passivant has left the vacancy's neighbours, and bonds only to O117. The vacancy has itself moved or spread, so that charge's energies and levels include a rearrangement, which the bare defect's may lack. In HSE06's charge +2 the passivant has left the vacancy's neighbours, and bonds only to O82. The vacancy has itself moved or spread, so that charge's energies and levels include a rearrangement, which the bare defect's may lack. In HSE06's charge +1 the passivated vacancy has moved or spread, by the test that the bare one has. Such a charge's energies and levels include that rearrangement. Bare: In HSE06's charge +2 and +1 every held start rebonded, so that the defect left the site at which it was made, or spread into the glass. A level to a charge that stayed includes that rearrangement, which needn't be undone when the carrier returns. Bare: In r²SCAN charge 0 lies 0.98 eV lower, by its relaxation alone, once the defect has moved to a site nearby, which isn't counted here. Bare: In charge −2 the atoms ended in different forms in HSE06 and r²SCAN, so part of their difference is one of structure. With the passivant: In r²SCAN charge +2 lies 0.47 eV lower, by its relaxation alone, once the defect has moved to a site nearby, which isn't counted here. With the passivant: In HSE06 these atoms have left their sites in the clean stack, by up to 2.9 Å: in charge +3 and +2, O50; in charge +1, H251 and O50. The energies and levels of such a charge include that rearrangement. With the passivant: In HSE06's charge +1 the stack has rebonded well beyond the defect, and an atom over 5 Å away has moved by over 1 Å. Its energy and levels include that rearrangement.", "HSE06": 3.7, "HISS": 4.26, "TASK": 3.28, "r²SCAN": 2.92}], "agreement": {"margin": 0.05, "HISS against HSE06": {"on_each_member's_sign": {"agree": 2, "disagree": 0}, "on_each_pair's_order": {"agree": 1, "disagree": 0}, "mean_difference": 0.575, "mean_absolute_difference_as_percent_of_the_mean_size": 15.8, "mean_absolute_difference_in_changes_between_members_as_percent_of_their_mean_size": 30.0}, "TASK against HSE06": {"on_each_member's_sign": {"agree": 2, "disagree": 0}, "on_each_pair's_order": {"agree": 1, "disagree": 0}, "mean_difference": -0.48, "mean_absolute_difference_as_percent_of_the_mean_size": 13.2, "mean_absolute_difference_in_changes_between_members_as_percent_of_their_mean_size": 120.0}, "r²SCAN against HSE06": {"on_each_member's_sign": {"agree": 2, "disagree": 0}, "on_each_pair's_order": {"agree": 1, "disagree": 0}, "mean_difference": -0.805, "mean_absolute_difference_as_percent_of_the_mean_size": 22.1, "mean_absolute_difference_in_changes_between_members_as_percent_of_their_mean_size": 50.0}}}, {"quantity": "the level +2/+1 with the passivant, in eV over the valence edge of the material that each member names", "methods_and_checks": [{"for": ["0%: a vacancy of O, with amorphous HfO₂"], "about": "Plane-wave PAW DFT, with waves that fade out about a cutoff of 510 eV and end at 561, the one k-point (¼, ¼, ¼) and 0.01 eV of Gaussian smearing. The meta-GGA r²SCAN and the screened hybrid HSE06 each relaxed all the atoms, at a fixed lattice. The learned potential PET-MAD proposed the forms. Each defect is in its lowest held charge, and a group such as OH is whole unless a note says otherwise. A layer's band edges are calculated apart, in the same functional on a k-mesh, and lined up by the potential at its inner atoms. They are the bulk material's, and lack a thin layer's confinement, though a monolayer's are those of the lone sheet. A crystal's have r²SCAN's shift from spin–orbit coupling, which nothing else has, and a glass's lie in the tails of its bands. Against 10 measured activation energies of H₂'s reaction with dangling bonds and of the H's loss, with zero-point terms, HSE06 was 0.35 eV off on average (16% of their size). That missed our marks, but beat predicting no change between like cases. The others' mean misses were: HISS 0.36 eV (17%), r²SCAN 0.39 eV (18%). At the Si and Ge of a channel, its barriers counted from H₂ in the gas were on average 0.33 eV too low (21%), and its energies to free an H atom 0.48 eV too high (18%). Some of the measured barriers count from H₂ dissolved in the oxide, which could move that first error by 0.1 eV (6%) either way. Those are all in Si, SiGe, SiC or SiO₂, and no other material's, passivant's or step's energy was checked. r²SCAN's anharmonic X–H stretches were on average 2.6% from 12 measured ones, some of them on free surfaces. That failed our check, as it did no better between like cases than predicting no change. Against 10 measured levels of dangling bonds at Si and SiC under SiO₂, HSE06 was 0.58 eV off on average (28% of the gap). That failed our check, as it did no better between like cases than predicting no change. On Si its +1/0 levels were on average 0.31 eV too low (28%), and its 0/−1 levels 0.13 eV too high (12%). On SiC those of a C adatom over a second-layer C, which may not be the measured centre, were 2.01 eV too high (62%). Against 46 measured levels of main-group defects in bulk crystals, placed in the middle of such stacks' channels, HSE06 gave a value for 43, and was 0.13 eV off on average (7% of the gap). That missed our marks, but beat predicting no change between like cases. Against 24 measured levels of transition metals placed likewise, HSE06 was 0.18 eV off on average (13% of the gap). That passed our check. Against 9 measured levels in insulators, which are less surely assigned, HSE06 gave a value for 7, and was 0.54 eV off on average (8% of the insulator's calculated gap), mostly too low. That missed our marks, but beat predicting no change between like cases. Against 36 measured valence offsets at insulators, HSE06 was 0.73 eV off on average (36% of their size), mostly too low. That missed our marks, but beat predicting no change between like cases. HSE06's isotropic hyperfine couplings were a median of 22% from 9 measured ones. That missed our marks, but beat predicting no change between like cases. For amorphous HfO₂ on amorphous Al₂O₃, the HSE06 barrier for electrons from amorphous HfO₂ into amorphous Al₂O₃, as a mean over its interfaces, is 0.35 eV (126%) under the difference of their measured barriers on Si, and has the opposite sign, so which side's band edge is the higher is probably wrong here."}, {"for": ["100%: a vacancy of O, with amorphous ZrO₂"], "about": "Plane-wave PAW DFT, with waves that fade out about a cutoff of 510 eV and end at 561, the one k-point (¼, ¼, ¼) and 0.01 eV of Gaussian smearing. The meta-GGA r²SCAN and the screened hybrid HSE06 each relaxed all the atoms, at a fixed lattice. The learned potential PET-MAD proposed the forms. Each defect is in its lowest held charge, and a group such as OH is whole unless a note says otherwise. A layer's band edges are calculated apart, in the same functional on a k-mesh, and lined up by the potential at its inner atoms. They are the bulk material's, and lack a thin layer's confinement, though a monolayer's are those of the lone sheet. A crystal's have r²SCAN's shift from spin–orbit coupling, which nothing else has, and a glass's lie in the tails of its bands. Against 10 measured activation energies of H₂'s reaction with dangling bonds and of the H's loss, with zero-point terms, HSE06 was 0.35 eV off on average (16% of their size). That missed our marks, but beat predicting no change between like cases. The others' mean misses were: HISS 0.36 eV (17%), r²SCAN 0.39 eV (18%). At the Si and Ge of a channel, its barriers counted from H₂ in the gas were on average 0.33 eV too low (21%), and its energies to free an H atom 0.48 eV too high (18%). Some of the measured barriers count from H₂ dissolved in the oxide, which could move that first error by 0.1 eV (6%) either way. Those are all in Si, SiGe, SiC or SiO₂, and no other material's, passivant's or step's energy was checked. r²SCAN's anharmonic X–H stretches were on average 2.6% from 12 measured ones, some of them on free surfaces. That failed our check, as it did no better between like cases than predicting no change. Against 10 measured levels of dangling bonds at Si and SiC under SiO₂, HSE06 was 0.58 eV off on average (28% of the gap). That failed our check, as it did no better between like cases than predicting no change. On Si its +1/0 levels were on average 0.31 eV too low (28%), and its 0/−1 levels 0.13 eV too high (12%). On SiC those of a C adatom over a second-layer C, which may not be the measured centre, were 2.01 eV too high (62%). Against 46 measured levels of main-group defects in bulk crystals, placed in the middle of such stacks' channels, HSE06 gave a value for 43, and was 0.13 eV off on average (7% of the gap). That missed our marks, but beat predicting no change between like cases. Against 24 measured levels of transition metals placed likewise, HSE06 was 0.18 eV off on average (13% of the gap). That passed our check. Against 9 measured levels in insulators, which are less surely assigned, HSE06 gave a value for 7, and was 0.54 eV off on average (8% of the insulator's calculated gap), mostly too low. That missed our marks, but beat predicting no change between like cases. Against 36 measured valence offsets at insulators, HSE06 was 0.73 eV off on average (36% of their size), mostly too low. That missed our marks, but beat predicting no change between like cases. HSE06's isotropic hyperfine couplings were a median of 22% from 9 measured ones. That missed our marks, but beat predicting no change between like cases."}], "members": [{"member": "0%: a vacancy of O, with amorphous HfO₂", "note": "In HSE06 these two charges are never the lowest together. In HSE06's charge +4 the passivant has left the vacancy's neighbours, and bonds only to O82. The vacancy has itself moved or spread, so that charge's energies and levels include a rearrangement, which the bare defect's may lack. In HSE06's charge +3 the passivant has left the vacancy's neighbours, and bonds only to O243. The vacancy has itself moved or spread, so that charge's energies and levels include a rearrangement, which the bare defect's may lack. In HSE06's charge +2 the passivant has left the vacancy's neighbours, and bonds only to O82. The vacancy has itself moved or spread, so that charge's energies and levels include a rearrangement, which the bare defect's may lack. Bare: In HSE06's charge +2 every held start rebonded, so that the defect left the site at which it was made, or spread into the glass. A level to a charge that stayed includes that rearrangement, which needn't be undone when the carrier returns. Bare: In r²SCAN charge +1 lies 1.34 eV lower, by its relaxation alone, once the defect has moved to a site nearby, which isn't counted here. With the passivant: In HSE06's charge +4 and +3 every held start rebonded, so that the defect left the site at which it was made, or spread into the glass. A level to a charge that stayed includes that rearrangement, which needn't be undone when the carrier returns. With the passivant: In r²SCAN charge +2 lies 0.17 eV lower, by its relaxation alone, once the defect has moved to a site nearby, which isn't counted here. With the passivant: In HSE06 these atoms have left their sites in the clean stack, by up to 1.7 Å: in charge +2, O50. The energies and levels of such a charge include that rearrangement. With the passivant: In charge +3 the atoms ended in different forms in HSE06 and r²SCAN, so part of their difference is one of structure. With the passivant: In HSE06's charge +2 the stack has rebonded well beyond the defect, and an atom over 5 Å away has moved by over 1 Å. Its energy and levels include that rearrangement. ", "HSE06": 1.98, "HISS": 2.43, "TASK": 1.19, "r²SCAN": 1.14}, {"member": "100%: a vacancy of O, with amorphous ZrO₂", "note": "In HSE06 these two charges are never the lowest together. In HSE06's charge +3 the passivant has left the vacancy's neighbours, and bonds only to O117. The vacancy has itself moved or spread, so that charge's energies and levels include a rearrangement, which the bare defect's may lack. In HSE06's charge +2 the passivant has left the vacancy's neighbours, and bonds only to O82. The vacancy has itself moved or spread, so that charge's energies and levels include a rearrangement, which the bare defect's may lack. In HSE06's charge +1 the passivated vacancy has moved or spread, by the test that the bare one has. Such a charge's energies and levels include that rearrangement. Bare: In HSE06's charge +2 and +1 every held start rebonded, so that the defect left the site at which it was made, or spread into the glass. A level to a charge that stayed includes that rearrangement, which needn't be undone when the carrier returns. Bare: In r²SCAN charge 0 lies 0.98 eV lower, by its relaxation alone, once the defect has moved to a site nearby, which isn't counted here. Bare: In charge −2 the atoms ended in different forms in HSE06 and r²SCAN, so part of their difference is one of structure. With the passivant: In r²SCAN charge +2 lies 0.47 eV lower, by its relaxation alone, once the defect has moved to a site nearby, which isn't counted here. With the passivant: In HSE06 these atoms have left their sites in the clean stack, by up to 2.9 Å: in charge +3 and +2, O50; in charge +1, H251 and O50. The energies and levels of such a charge include that rearrangement. With the passivant: In HSE06's charge +1 the stack has rebonded well beyond the defect, and an atom over 5 Å away has moved by over 1 Å. Its energy and levels include that rearrangement.", "HSE06": 2.66, "HISS": 3.01, "TASK": 2.37, "r²SCAN": 1.95}], "agreement": {"margin": 0.05, "HISS against HSE06": {"on_each_member's_sign": {"agree": 2, "disagree": 0}, "on_each_pair's_order": {"agree": 1, "disagree": 0}, "mean_difference": 0.4, "mean_absolute_difference_as_percent_of_the_mean_size": 17.2, "mean_absolute_difference_in_changes_between_members_as_percent_of_their_mean_size": 14.7}, "TASK against HSE06": {"on_each_member's_sign": {"agree": 2, "disagree": 0}, "on_each_pair's_order": {"agree": 1, "disagree": 0}, "mean_difference": -0.54, "mean_absolute_difference_as_percent_of_the_mean_size": 23.3, "mean_absolute_difference_in_changes_between_members_as_percent_of_their_mean_size": 73.5}, "r²SCAN against HSE06": {"on_each_member's_sign": {"agree": 2, "disagree": 0}, "on_each_pair's_order": {"agree": 1, "disagree": 0}, "mean_difference": -0.775, "mean_absolute_difference_as_percent_of_the_mean_size": 33.4, "mean_absolute_difference_in_changes_between_members_as_percent_of_their_mean_size": 19.1}}}, {"quantity": "the level +1/0 with the passivant, in eV over the valence edge of the material that each member names", "methods_and_checks": [{"for": ["0%: a vacancy of O, with amorphous HfO₂"], "about": "Plane-wave PAW DFT, with waves that fade out about a cutoff of 510 eV and end at 561, the one k-point (¼, ¼, ¼) and 0.01 eV of Gaussian smearing. The meta-GGA r²SCAN and the screened hybrid HSE06 each relaxed all the atoms, at a fixed lattice. The learned potential PET-MAD proposed the forms. Each defect is in its lowest held charge, and a group such as OH is whole unless a note says otherwise. A layer's band edges are calculated apart, in the same functional on a k-mesh, and lined up by the potential at its inner atoms. They are the bulk material's, and lack a thin layer's confinement, though a monolayer's are those of the lone sheet. A crystal's have r²SCAN's shift from spin–orbit coupling, which nothing else has, and a glass's lie in the tails of its bands. Against 10 measured activation energies of H₂'s reaction with dangling bonds and of the H's loss, with zero-point terms, HSE06 was 0.35 eV off on average (16% of their size). That missed our marks, but beat predicting no change between like cases. The others' mean misses were: HISS 0.36 eV (17%), r²SCAN 0.39 eV (18%). At the Si and Ge of a channel, its barriers counted from H₂ in the gas were on average 0.33 eV too low (21%), and its energies to free an H atom 0.48 eV too high (18%). Some of the measured barriers count from H₂ dissolved in the oxide, which could move that first error by 0.1 eV (6%) either way. Those are all in Si, SiGe, SiC or SiO₂, and no other material's, passivant's or step's energy was checked. r²SCAN's anharmonic X–H stretches were on average 2.6% from 12 measured ones, some of them on free surfaces. That failed our check, as it did no better between like cases than predicting no change. Against 10 measured levels of dangling bonds at Si and SiC under SiO₂, HSE06 was 0.58 eV off on average (28% of the gap). That failed our check, as it did no better between like cases than predicting no change. On Si its +1/0 levels were on average 0.31 eV too low (28%), and its 0/−1 levels 0.13 eV too high (12%). On SiC those of a C adatom over a second-layer C, which may not be the measured centre, were 2.01 eV too high (62%). Against 46 measured levels of main-group defects in bulk crystals, placed in the middle of such stacks' channels, HSE06 gave a value for 43, and was 0.13 eV off on average (7% of the gap). That missed our marks, but beat predicting no change between like cases. Against 24 measured levels of transition metals placed likewise, HSE06 was 0.18 eV off on average (13% of the gap). That passed our check. Against 9 measured levels in insulators, which are less surely assigned, HSE06 gave a value for 7, and was 0.54 eV off on average (8% of the insulator's calculated gap), mostly too low. That missed our marks, but beat predicting no change between like cases. Against 36 measured valence offsets at insulators, HSE06 was 0.73 eV off on average (36% of their size), mostly too low. That missed our marks, but beat predicting no change between like cases. HSE06's isotropic hyperfine couplings were a median of 22% from 9 measured ones. That missed our marks, but beat predicting no change between like cases. For amorphous HfO₂ on amorphous Al₂O₃, the HSE06 barrier for electrons from amorphous HfO₂ into amorphous Al₂O₃, as a mean over its interfaces, is 0.35 eV (126%) under the difference of their measured barriers on Si, and has the opposite sign, so which side's band edge is the higher is probably wrong here."}, {"for": ["100%: a vacancy of O, with amorphous ZrO₂"], "about": "Plane-wave PAW DFT, with waves that fade out about a cutoff of 510 eV and end at 561, the one k-point (¼, ¼, ¼) and 0.01 eV of Gaussian smearing. The meta-GGA r²SCAN and the screened hybrid HSE06 each relaxed all the atoms, at a fixed lattice. The learned potential PET-MAD proposed the forms. Each defect is in its lowest held charge, and a group such as OH is whole unless a note says otherwise. A layer's band edges are calculated apart, in the same functional on a k-mesh, and lined up by the potential at its inner atoms. They are the bulk material's, and lack a thin layer's confinement, though a monolayer's are those of the lone sheet. A crystal's have r²SCAN's shift from spin–orbit coupling, which nothing else has, and a glass's lie in the tails of its bands. Against 10 measured activation energies of H₂'s reaction with dangling bonds and of the H's loss, with zero-point terms, HSE06 was 0.35 eV off on average (16% of their size). That missed our marks, but beat predicting no change between like cases. The others' mean misses were: HISS 0.36 eV (17%), r²SCAN 0.39 eV (18%). At the Si and Ge of a channel, its barriers counted from H₂ in the gas were on average 0.33 eV too low (21%), and its energies to free an H atom 0.48 eV too high (18%). Some of the measured barriers count from H₂ dissolved in the oxide, which could move that first error by 0.1 eV (6%) either way. Those are all in Si, SiGe, SiC or SiO₂, and no other material's, passivant's or step's energy was checked. r²SCAN's anharmonic X–H stretches were on average 2.6% from 12 measured ones, some of them on free surfaces. That failed our check, as it did no better between like cases than predicting no change. Against 10 measured levels of dangling bonds at Si and SiC under SiO₂, HSE06 was 0.58 eV off on average (28% of the gap). That failed our check, as it did no better between like cases than predicting no change. On Si its +1/0 levels were on average 0.31 eV too low (28%), and its 0/−1 levels 0.13 eV too high (12%). On SiC those of a C adatom over a second-layer C, which may not be the measured centre, were 2.01 eV too high (62%). Against 46 measured levels of main-group defects in bulk crystals, placed in the middle of such stacks' channels, HSE06 gave a value for 43, and was 0.13 eV off on average (7% of the gap). That missed our marks, but beat predicting no change between like cases. Against 24 measured levels of transition metals placed likewise, HSE06 was 0.18 eV off on average (13% of the gap). That passed our check. Against 9 measured levels in insulators, which are less surely assigned, HSE06 gave a value for 7, and was 0.54 eV off on average (8% of the insulator's calculated gap), mostly too low. That missed our marks, but beat predicting no change between like cases. Against 36 measured valence offsets at insulators, HSE06 was 0.73 eV off on average (36% of their size), mostly too low. That missed our marks, but beat predicting no change between like cases. HSE06's isotropic hyperfine couplings were a median of 22% from 9 measured ones. That missed our marks, but beat predicting no change between like cases."}], "members": [{"member": "0%: a vacancy of O, with amorphous HfO₂", "note": "In HSE06 these two charges are never the lowest together. In HSE06's charge +4 the passivant has left the vacancy's neighbours, and bonds only to O82. The vacancy has itself moved or spread, so that charge's energies and levels include a rearrangement, which the bare defect's may lack. In HSE06's charge +3 the passivant has left the vacancy's neighbours, and bonds only to O243. The vacancy has itself moved or spread, so that charge's energies and levels include a rearrangement, which the bare defect's may lack. In HSE06's charge +2 the passivant has left the vacancy's neighbours, and bonds only to O82. The vacancy has itself moved or spread, so that charge's energies and levels include a rearrangement, which the bare defect's may lack. Bare: In HSE06's charge +2 every held start rebonded, so that the defect left the site at which it was made, or spread into the glass. A level to a charge that stayed includes that rearrangement, which needn't be undone when the carrier returns. Bare: In r²SCAN charge +1 lies 1.34 eV lower, by its relaxation alone, once the defect has moved to a site nearby, which isn't counted here. With the passivant: In HSE06's charge +4 and +3 every held start rebonded, so that the defect left the site at which it was made, or spread into the glass. A level to a charge that stayed includes that rearrangement, which needn't be undone when the carrier returns. With the passivant: In r²SCAN charge +2 lies 0.17 eV lower, by its relaxation alone, once the defect has moved to a site nearby, which isn't counted here. With the passivant: In HSE06 these atoms have left their sites in the clean stack, by up to 1.7 Å: in charge +2, O50. The energies and levels of such a charge include that rearrangement. With the passivant: In charge +3 the atoms ended in different forms in HSE06 and r²SCAN, so part of their difference is one of structure. With the passivant: In HSE06's charge +2 the stack has rebonded well beyond the defect, and an atom over 5 Å away has moved by over 1 Å. Its energy and levels include that rearrangement. ", "HSE06": 4.73, "HISS": 5.42, "TASK": 4.23, "r²SCAN": 3.88}, {"member": "100%: a vacancy of O, with amorphous ZrO₂", "note": "In HSE06's charge +3 the passivant has left the vacancy's neighbours, and bonds only to O117. The vacancy has itself moved or spread, so that charge's energies and levels include a rearrangement, which the bare defect's may lack. In HSE06's charge +2 the passivant has left the vacancy's neighbours, and bonds only to O82. The vacancy has itself moved or spread, so that charge's energies and levels include a rearrangement, which the bare defect's may lack. In HSE06's charge +1 the passivated vacancy has moved or spread, by the test that the bare one has. Such a charge's energies and levels include that rearrangement. Bare: In HSE06's charge +2 and +1 every held start rebonded, so that the defect left the site at which it was made, or spread into the glass. A level to a charge that stayed includes that rearrangement, which needn't be undone when the carrier returns. Bare: In r²SCAN charge 0 lies 0.98 eV lower, by its relaxation alone, once the defect has moved to a site nearby, which isn't counted here. Bare: In charge −2 the atoms ended in different forms in HSE06 and r²SCAN, so part of their difference is one of structure. With the passivant: In r²SCAN charge +2 lies 0.47 eV lower, by its relaxation alone, once the defect has moved to a site nearby, which isn't counted here. With the passivant: In HSE06 these atoms have left their sites in the clean stack, by up to 2.9 Å: in charge +3 and +2, O50; in charge +1, H251 and O50. The energies and levels of such a charge include that rearrangement. With the passivant: In HSE06's charge +1 the stack has rebonded well beyond the defect, and an atom over 5 Å away has moved by over 1 Å. Its energy and levels include that rearrangement.", "HSE06": 4.22, "HISS": 4.92, "TASK": 3.63, "r²SCAN": 3.48}], "agreement": {"margin": 0.05, "HISS against HSE06": {"on_each_member's_sign": {"agree": 2, "disagree": 0}, "on_each_pair's_order": {"agree": 1, "disagree": 0}, "mean_difference": 0.695, "mean_absolute_difference_as_percent_of_the_mean_size": 15.5, "mean_absolute_difference_in_changes_between_members_as_percent_of_their_mean_size": 2.0}, "TASK against HSE06": {"on_each_member's_sign": {"agree": 2, "disagree": 0}, "on_each_pair's_order": {"agree": 1, "disagree": 0}, "mean_difference": -0.545, "mean_absolute_difference_as_percent_of_the_mean_size": 12.2, "mean_absolute_difference_in_changes_between_members_as_percent_of_their_mean_size": 17.6}, "r²SCAN against HSE06": {"on_each_member's_sign": {"agree": 2, "disagree": 0}, "on_each_pair's_order": {"agree": 1, "disagree": 0}, "mean_difference": -0.795, "mean_absolute_difference_as_percent_of_the_mean_size": 17.8, "mean_absolute_difference_in_changes_between_members_as_percent_of_their_mean_size": 21.6}}}, {"quantity": "the level 0/−1 with the passivant, in eV over the valence edge of the material that each member names", "methods_and_checks": [{"for": ["0%: a vacancy of O, with amorphous HfO₂"], "about": "Plane-wave PAW DFT, with waves that fade out about a cutoff of 510 eV and end at 561, the one k-point (¼, ¼, ¼) and 0.01 eV of Gaussian smearing. The meta-GGA r²SCAN and the screened hybrid HSE06 each relaxed all the atoms, at a fixed lattice. The learned potential PET-MAD proposed the forms. Each defect is in its lowest held charge, and a group such as OH is whole unless a note says otherwise. A layer's band edges are calculated apart, in the same functional on a k-mesh, and lined up by the potential at its inner atoms. They are the bulk material's, and lack a thin layer's confinement, though a monolayer's are those of the lone sheet. A crystal's have r²SCAN's shift from spin–orbit coupling, which nothing else has, and a glass's lie in the tails of its bands. Against 10 measured activation energies of H₂'s reaction with dangling bonds and of the H's loss, with zero-point terms, HSE06 was 0.35 eV off on average (16% of their size). That missed our marks, but beat predicting no change between like cases. The others' mean misses were: HISS 0.36 eV (17%), r²SCAN 0.39 eV (18%). At the Si and Ge of a channel, its barriers counted from H₂ in the gas were on average 0.33 eV too low (21%), and its energies to free an H atom 0.48 eV too high (18%). Some of the measured barriers count from H₂ dissolved in the oxide, which could move that first error by 0.1 eV (6%) either way. Those are all in Si, SiGe, SiC or SiO₂, and no other material's, passivant's or step's energy was checked. r²SCAN's anharmonic X–H stretches were on average 2.6% from 12 measured ones, some of them on free surfaces. That failed our check, as it did no better between like cases than predicting no change. Against 10 measured levels of dangling bonds at Si and SiC under SiO₂, HSE06 was 0.58 eV off on average (28% of the gap). That failed our check, as it did no better between like cases than predicting no change. On Si its +1/0 levels were on average 0.31 eV too low (28%), and its 0/−1 levels 0.13 eV too high (12%). On SiC those of a C adatom over a second-layer C, which may not be the measured centre, were 2.01 eV too high (62%). Against 46 measured levels of main-group defects in bulk crystals, placed in the middle of such stacks' channels, HSE06 gave a value for 43, and was 0.13 eV off on average (7% of the gap). That missed our marks, but beat predicting no change between like cases. Against 24 measured levels of transition metals placed likewise, HSE06 was 0.18 eV off on average (13% of the gap). That passed our check. Against 9 measured levels in insulators, which are less surely assigned, HSE06 gave a value for 7, and was 0.54 eV off on average (8% of the insulator's calculated gap), mostly too low. That missed our marks, but beat predicting no change between like cases. Against 36 measured valence offsets at insulators, HSE06 was 0.73 eV off on average (36% of their size), mostly too low. That missed our marks, but beat predicting no change between like cases. HSE06's isotropic hyperfine couplings were a median of 22% from 9 measured ones. That missed our marks, but beat predicting no change between like cases. For amorphous HfO₂ on amorphous Al₂O₃, the HSE06 barrier for electrons from amorphous HfO₂ into amorphous Al₂O₃, as a mean over its interfaces, is 0.35 eV (126%) under the difference of their measured barriers on Si, and has the opposite sign, so which side's band edge is the higher is probably wrong here."}, {"for": ["100%: a vacancy of O, with amorphous ZrO₂"], "about": "Plane-wave PAW DFT, with waves that fade out about a cutoff of 510 eV and end at 561, the one k-point (¼, ¼, ¼) and 0.01 eV of Gaussian smearing. The meta-GGA r²SCAN and the screened hybrid HSE06 each relaxed all the atoms, at a fixed lattice. The learned potential PET-MAD proposed the forms. Each defect is in its lowest held charge, and a group such as OH is whole unless a note says otherwise. A layer's band edges are calculated apart, in the same functional on a k-mesh, and lined up by the potential at its inner atoms. They are the bulk material's, and lack a thin layer's confinement, though a monolayer's are those of the lone sheet. A crystal's have r²SCAN's shift from spin–orbit coupling, which nothing else has, and a glass's lie in the tails of its bands. Against 10 measured activation energies of H₂'s reaction with dangling bonds and of the H's loss, with zero-point terms, HSE06 was 0.35 eV off on average (16% of their size). That missed our marks, but beat predicting no change between like cases. The others' mean misses were: HISS 0.36 eV (17%), r²SCAN 0.39 eV (18%). At the Si and Ge of a channel, its barriers counted from H₂ in the gas were on average 0.33 eV too low (21%), and its energies to free an H atom 0.48 eV too high (18%). Some of the measured barriers count from H₂ dissolved in the oxide, which could move that first error by 0.1 eV (6%) either way. Those are all in Si, SiGe, SiC or SiO₂, and no other material's, passivant's or step's energy was checked. r²SCAN's anharmonic X–H stretches were on average 2.6% from 12 measured ones, some of them on free surfaces. That failed our check, as it did no better between like cases than predicting no change. Against 10 measured levels of dangling bonds at Si and SiC under SiO₂, HSE06 was 0.58 eV off on average (28% of the gap). That failed our check, as it did no better between like cases than predicting no change. On Si its +1/0 levels were on average 0.31 eV too low (28%), and its 0/−1 levels 0.13 eV too high (12%). On SiC those of a C adatom over a second-layer C, which may not be the measured centre, were 2.01 eV too high (62%). Against 46 measured levels of main-group defects in bulk crystals, placed in the middle of such stacks' channels, HSE06 gave a value for 43, and was 0.13 eV off on average (7% of the gap). That missed our marks, but beat predicting no change between like cases. Against 24 measured levels of transition metals placed likewise, HSE06 was 0.18 eV off on average (13% of the gap). That passed our check. Against 9 measured levels in insulators, which are less surely assigned, HSE06 gave a value for 7, and was 0.54 eV off on average (8% of the insulator's calculated gap), mostly too low. That missed our marks, but beat predicting no change between like cases. Against 36 measured valence offsets at insulators, HSE06 was 0.73 eV off on average (36% of their size), mostly too low. That missed our marks, but beat predicting no change between like cases. HSE06's isotropic hyperfine couplings were a median of 22% from 9 measured ones. That missed our marks, but beat predicting no change between like cases."}], "members": [{"member": "0%: a vacancy of O, with amorphous HfO₂", "note": "In HSE06 these two charges are never the lowest together. In HSE06's charge +4 the passivant has left the vacancy's neighbours, and bonds only to O82. The vacancy has itself moved or spread, so that charge's energies and levels include a rearrangement, which the bare defect's may lack. In HSE06's charge +3 the passivant has left the vacancy's neighbours, and bonds only to O243. The vacancy has itself moved or spread, so that charge's energies and levels include a rearrangement, which the bare defect's may lack. In HSE06's charge +2 the passivant has left the vacancy's neighbours, and bonds only to O82. The vacancy has itself moved or spread, so that charge's energies and levels include a rearrangement, which the bare defect's may lack. Bare: In HSE06's charge +2 every held start rebonded, so that the defect left the site at which it was made, or spread into the glass. A level to a charge that stayed includes that rearrangement, which needn't be undone when the carrier returns. Bare: In r²SCAN charge +1 lies 1.34 eV lower, by its relaxation alone, once the defect has moved to a site nearby, which isn't counted here. With the passivant: In HSE06's charge +4 and +3 every held start rebonded, so that the defect left the site at which it was made, or spread into the glass. A level to a charge that stayed includes that rearrangement, which needn't be undone when the carrier returns. With the passivant: In r²SCAN charge +2 lies 0.17 eV lower, by its relaxation alone, once the defect has moved to a site nearby, which isn't counted here. With the passivant: In HSE06 these atoms have left their sites in the clean stack, by up to 1.7 Å: in charge +2, O50. The energies and levels of such a charge include that rearrangement. With the passivant: In charge +3 the atoms ended in different forms in HSE06 and r²SCAN, so part of their difference is one of structure. With the passivant: In HSE06's charge +2 the stack has rebonded well beyond the defect, and an atom over 5 Å away has moved by over 1 Å. Its energy and levels include that rearrangement. ", "HSE06": 4.55, "HISS": 5.24, "TASK": 4.45, "r²SCAN": 3.84}, {"member": "100%: a vacancy of O, with amorphous ZrO₂", "note": "In HSE06's charge +3 the passivant has left the vacancy's neighbours, and bonds only to O117. The vacancy has itself moved or spread, so that charge's energies and levels include a rearrangement, which the bare defect's may lack. In HSE06's charge +2 the passivant has left the vacancy's neighbours, and bonds only to O82. The vacancy has itself moved or spread, so that charge's energies and levels include a rearrangement, which the bare defect's may lack. In HSE06's charge +1 the passivated vacancy has moved or spread, by the test that the bare one has. Such a charge's energies and levels include that rearrangement. Bare: In HSE06's charge +2 and +1 every held start rebonded, so that the defect left the site at which it was made, or spread into the glass. A level to a charge that stayed includes that rearrangement, which needn't be undone when the carrier returns. Bare: In r²SCAN charge 0 lies 0.98 eV lower, by its relaxation alone, once the defect has moved to a site nearby, which isn't counted here. Bare: In charge −2 the atoms ended in different forms in HSE06 and r²SCAN, so part of their difference is one of structure. With the passivant: In r²SCAN charge +2 lies 0.47 eV lower, by its relaxation alone, once the defect has moved to a site nearby, which isn't counted here. With the passivant: In HSE06 these atoms have left their sites in the clean stack, by up to 2.9 Å: in charge +3 and +2, O50; in charge +1, H251 and O50. The energies and levels of such a charge include that rearrangement. With the passivant: In HSE06's charge +1 the stack has rebonded well beyond the defect, and an atom over 5 Å away has moved by over 1 Å. Its energy and levels include that rearrangement.", "HSE06": 4.65, "HISS": 5.38, "TASK": 4.41, "r²SCAN": 3.95}], "agreement": {"margin": 0.05, "HISS against HSE06": {"on_each_member's_sign": {"agree": 2, "disagree": 0}, "on_each_pair's_order": {"agree": 1, "disagree": 0}, "mean_difference": 0.71, "mean_absolute_difference_as_percent_of_the_mean_size": 15.4, "mean_absolute_difference_in_changes_between_members_as_percent_of_their_mean_size": 40.0}, "TASK against HSE06": {"on_each_member's_sign": {"agree": 2, "disagree": 0}, "on_each_pair's_order": {"agree": 0, "disagree": 0, "too_close_to_tell": 1}, "mean_difference": -0.17, "mean_absolute_difference_as_percent_of_the_mean_size": 3.7, "mean_absolute_difference_in_changes_between_members_as_percent_of_their_mean_size": 140.0}, "r²SCAN against HSE06": {"on_each_member's_sign": {"agree": 2, "disagree": 0}, "on_each_pair's_order": {"agree": 1, "disagree": 0}, "mean_difference": -0.705, "mean_absolute_difference_as_percent_of_the_mean_size": 15.3, "mean_absolute_difference_in_changes_between_members_as_percent_of_their_mean_size": 10.0}}}]}